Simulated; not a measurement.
{"formula": "PrPtSi", "space_group": "I4_1md", "property": "optical response and colour of a metal", "method": {"name": "r²SCAN", "program": "our DFT code", "known_error": "In our tests on 21 metals, its reflectance near 633 nm missed the measured one by 4 percentage points in the median, but by 19 to 28 in copper, TiN and AuAl₂, and in an earlier test by 38 in VN."}, "notes": ["The spectrum is that of independent particles, without local fields or spin–orbit coupling. The free electrons' damping isn't calculated, but taken as 0.1 eV. The transitions between bands are smeared by 0.1 eV, and their lifetimes, which would smooth peaks and dips, are left out.", "A reflectance is a flat surface's at normal incidence, and the colour is that of its mirror reflection in daylight. They and ε are means over polarisations. The film is free-standing and has that mean ε, and the sunlight is AM1.5G. The sphere is far smaller than the wavelength, and a value for a range is a mean over photon energy.", "The 4f electrons of Pr are held in the core, so every transition from or to them is missing.", "The lowest plasmon is taken as the first energy at which ε₁ rises through zero with an ε₂ under 2, or under 5 if that zero is sharp. The strongest peak of energy loss can lie far higher. Over 8 eV ε₁ often grazes zero, so the plasmon can be many eV wide, and another zero could have counted. Its energy hasn't been tested against measurement.", "The remaining notes are on the crystal's structure and ground state.", "Pr is calculated as trivalent, with its 4f electrons held in the core, so their moment and levels are left out. Its PAW file is pslibrary's, regenerated with an added f projector that was set by agreement with VASP.", "The ground state's values with spin–orbit coupling are our DFT code's without it, plus the changes that VASP finds in r²SCAN, since our DFT code can't add it with our PAW files that hold 4f electrons in the core."], "caution": "The crystal's structure or ground state is in some doubt; see the notes after the results.", "values": {"unscreened_plasma_energy_of_free_electrons_eV": 3.47, "least_unscreened_plasma_energy_over_polarisations_eV": 3.33, "polarisation_of_plasmon_and_onset": "none, as they are those of the mean ε", "lowest_plasmon_eV": 14.37, "interband_onset_eV": null, "reflectance_percent": {"450 nm": 32, "550 nm": 47, "633 nm": 54, "650 nm": 54}, "permittivity_at_633_nm": {"ε1": -4.3, "ε2": 14}, "interband_ε2": {"0.5 eV": 58, "0.75 eV": 51, "1 eV": 39, "1.25 eV": 23, "1.5 eV": 20, "2 eV": 13, "3 eV": 8.0, "5 eV": 9.1}, "plasmonic_quality_−ε1/ε2_at_633_nm": 0.32, "colour_CIELAB": {"L*": 75, "a*": 2, "b*": 17, "C*": 17}, "sunlight_absorbed_by_an_opaque_piece_percent": 45, "daylight_through_a_10_nm_film_percent": 43, "width_of_hyperbolic_range_eV": 0.0, "absorption_of_a_small_sphere_in_water_um2_per_um3": {"400 to 700 nm": 24, "700 to 1350 nm": 6.3}, "mean_interband_ε2_from_800_to_2500_nm": 38}, "structure": {"cell": {"a": 4.241, "c": 14.456}, "sites": [["Pr", "4a", 0, 0, 0], ["Pt", "4a", 0, 0, 0.4123], ["Si", "4a", 0, 0, 0.5807]], "relaxed_in": "r²SCAN", "starting_structure": "a calculated one from the Materials Project"}, "ground_state": {"method": "r²SCAN", "program": "our DFT code", "energy_above_hull_meV_per_atom": 0, "magnetic_order_without_4f_moments": "none"}, "notes_on_the_results": {"notes": ["The free electrons' plasma energy is 3.47 eV (3.5 across c and 3.3 along c). The mean ε₁ first rises through zero at 2.54 eV, but with an ε₂ of 6.3 that is too damped to count as a plasmon. The lowest zero that is sharp, or has little loss, is the plasmon at 14.37 eV.", "Up to 8 eV, the mean ε₂ of the transitions between bands has a local peak of 10 at 3.8 eV. It is already over 1 at 0.3 eV, the lowest energy that is looked at, so no onset is given. A clear window, in which it stays under 1 just above the plasmon, is looked for only where the plasmon lies under 5 eV.", "At 633 nm, depending on the polarisation, it reflects 51% across c and 60% along c, a contrast of 8 points by the unrounded values.", "Between 0.5 and 5 eV, a small sphere of it in water absorbs with its most prominent peak at 2.64 eV, where its cross-section for each volume is 32 μm² per μm³ and ε is −3.3 + 5.0i for the polarisation that absorbs most. By 5 eV that cross-section has risen further, to 51. The sphere's plasmon needs ε₁ near −3.5 and a small ε₂.", "From 2.27 eV to 2.93 eV, ε₁ is negative for one polarisation and positive for another, and that is the widest of several such stretches. But to count as hyperbolic it has to be larger in size than ε₂ in both, and no such range is 0.05 eV wide. Within that stretch it comes nearest at 2.66 eV, where ε is 3.7 + 6.2i across c and −3.0 + 5.0i along c.", "The remaining notes are on the crystal's structure and ground state.", "Learned potentials relaxed some other structures of this formula and put them higher, and DFT didn't calculate them, so one may still be lower."]}, "run_times": {"this_property": ["Our DFT code, r²SCAN single point with independent-particle optics (6 atoms, 512 k-points, 58 empty bands): 6.4 min on 4 vCPUs (AMD EPYC)."]}}